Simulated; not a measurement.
{"formula": "Sr2BiGaTe5", "space_group": "Cmc2_1", "property": "orbital make-up of the electronic states", "method": {"name": "r²SCAN+rVV10, with Löwdin's projections of the states", "program": "our DFT code", "known_error": "In our tests on 61 crystals, our DFT code and VASP agreed within 0.05 eV on a centre and 1 point on a share nine times in ten, but another choice of orbitals often changes a share by 10 to 60% of itself, and typically moves a centre by 0.1 eV, or by 0.3 for an early metal's d and 0.7 for a metal's p."}, "notes": ["Our DFT code projects the states on free atoms' orbitals, made orthogonal by Löwdin's method, and our own script averages over energy, so counts and shares are approximate.", "A shell's centre is the mean energy of the middle 80% of its filled states, over all its element's atoms, and its marks are the means around their 10% and 90% points. Its count includes its share of the bonds, so a formally empty shell has one too.", "Energies are from the valence-band top, and states are counted down to −17 eV. A shell may have gaps between its marks, so its centre is a mean and needn't be a level. Weight in a distant band can pull a mark far out, and the centre too.", "The shares of the highest filled and the lowest empty state are means over any states that are degenerate with them. Those within 0.3 eV can differ, since a flatter band nearby can outweigh that state.", "The rest of the states lies in shells that aren't named, such as most elements' outer s, or in no orbital, as between the atoms. Most metals' empty p shells aren't projected on, so their neighbours' counts and shares take in part of that weight.", "The empty d shell of Sr is projected on for the shares, and not for the counts.", "The d shell of Sr is wide enough to take in part of the neighbours' states, so its weight in the filled states can be too high.", "These states are calculated without spin–orbit coupling, which would split Bi 6p and Te 5p, and could mix or swap the make-up of the band edges.", "The remaining notes are on the crystal's structure and ground state.", "The ground state's two gaps alone don't show whether spin–orbit coupling has inverted the bands.", "Without spin–orbit coupling, the gap in r²SCAN+rVV10 of a compound of Pb, Bi or Po can be far wider than the real one, as it is in PbTe and Bi₂Te₃.", "With spin–orbit coupling a gap in r²SCAN+rVV10 is usually too narrow, unless the bands are inverted, so it needn't be nearer the real one than the gap without."], "structure": {"cell": {"a": 4.391, "b": 19.922, "c": 13.756}, "sites": [["Sr", "4a", 0, 0.1132, 0], ["Sr", "4a", 0, 0.1246, 0.3605], ["Bi", "4a", 0, 0.2079, 0.656], ["Ga", "4a", 0, 0.4403, 0.253], ["Te", "4a", 0, 0.0409, 0.6427], ["Te", "4a", 0, 0.2849, 1.0008], ["Te", "4a", 0, 0.3149, 0.3212], ["Te", "4a", 0, 0.3567, 0.6786], ["Te", "4a", 0, 0.4957, 0.9163]], "relaxed_in": "r²SCAN+rVV10", "starting_structure": "a calculated one from the Alexandria database"}, "values": {"filled_shells": {"Bi 6s": {"electrons_per_atom": 2.0, "centre_eV": -10.46, "lower_mark_eV": -12.5, "upper_mark_eV": -4.0}, "Bi 6p": {"electrons_per_atom": 2.5, "centre_eV": null, "lower_mark_eV": null, "upper_mark_eV": -1.5}, "Ga 4s": {"electrons_per_atom": 1.2, "centre_eV": -6.69, "lower_mark_eV": -11.3, "upper_mark_eV": -3.9}, "Ga 4p": {"electrons_per_atom": 1.9, "centre_eV": null, "lower_mark_eV": null, "upper_mark_eV": -1.2}, "Te 5s": {"electrons_per_atom": 1.8, "centre_eV": -10.39, "lower_mark_eV": -11.6, "upper_mark_eV": -7.5}, "Te 5p": {"electrons_per_atom": 4.7, "centre_eV": -1.83, "lower_mark_eV": -4.0, "upper_mark_eV": -0.5}}, "shares_within_0.3_eV_of_the_valence_band_top_percent": {"Te 5p": 84, "Bi 6s": 4, "Sr 4d": 4, "Ga 4p": 3, "Bi 6p": 2, "Te 5s": 1, "the rest": 2}, "shares_within_0.3_eV_of_the_conduction_band_bottom_percent": {"Te 5p": 36, "Ga 4s": 29, "Ga 4p": 10, "Te 5s": 7, "Bi 6p": 7, "Sr 4d": 5, "Bi 6s": 1, "the rest": 5}, "shares_of_the_highest_filled_state_percent": {"Te 5p": 82, "Bi 6s": 9, "Sr 4d": 3, "Ga 4p": 2, "Bi 6p": 2, "Te 5s": 1, "the rest": 2}, "shares_of_the_lowest_empty_state_percent": {"Te 5p": 34, "Ga 4s": 33, "Ga 4p": 9, "Te 5s": 9, "Bi 6p": 5, "Sr 4d": 5, "the rest": 5}}, "ground_state": {"method": "r²SCAN+rVV10", "program": "our DFT code", "energy_above_hull_meV_per_atom": 14, "magnetic_order": "none"}, "notes_on_the_results": {"notes": ["Part of Bi 6p lies far down, among the s bands, which pull its lower mark down to −9.0 eV, and can pull its centre too, which comes out at −3.50 eV, so neither is given as a value.", "Part of Ga 4p lies far down, among the s bands, which pull its lower mark down to −10.8 eV, and can pull its centre too, which comes out at −4.60 eV, so neither is given as a value."]}, "run_times": {"this_property": ["Our DFT code, r²SCAN+rVV10 single point with density of states, 2 runs (18 atoms, 147 k-points, 676-point k-mesh for the density of states): 4.1 to 4.8 min each on 16 vCPUs (AMD EPYC).", "Of these, the runs added for the analysis of the shells (methods run: r²SCAN+rVV10) used 77 vCPU-minutes.", "Of these, the runs added for the analysis of the band edges (methods run: r²SCAN+rVV10) used 65 vCPU-minutes.", "A calculation may also rest on runs that weren't added for it."]}}